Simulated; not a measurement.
{"formula": "MgBeS2", "space_group": "I-42d", "property": "refractive index and optical absorption", "method": {"name": "r²SCAN by independent particles, moved to HSE06's gap, without excitons, local fields, phonons or spin–orbit coupling", "program": "dft", "known_error": "In our tests on 54 crystals with direct gaps over 1.2 eV, it missed the refractive index measured below the gap by 3% on average, while Abbe numbers were about a quarter too high, and absorption near the edge was often only half the measured."}, "notes": ["The remaining notes are on the crystal's structure and ground state.", "The gap in r²SCAN is typically 20 to 30% too narrow, by our tests."], "structure": {"cell": {"a": 5.361, "c": 10.105}, "sites": [["Mg", "4a", 0, 0, 0], ["Be", "4b", 0, 0, 0.5], ["S", "8d", 0.2986, 0.25, 0.125]], "relaxed_in": "r²SCAN", "starting_structure": "a calculated one from the Alexandria database"}, "values": {"refractive_index_at_long_wavelengths": 2.1, "electronic_permittivity": 4.41, "refractive_index_at_589_nm": 2.16, "refractive_index_at_589_nm_by_polarisation": {"across c": 2.16, "along c": 2.15}, "birefringence_at_long_wavelengths": 0.005, "birefringence_at_589_nm": 0.005, "abbe_number": 28, "onset_of_direct_absorption_at_1_per_μm_eV": 5.33, "onset_above_band_gap_eV": 1.15, "onset_of_direct_absorption_at_10_per_μm_eV": 5.67, "direct_absorption_at_589_nm_per_μm": 0, "efficiency_of_an_ideal_solar_cell_0.5_μm_thick_by_direct_absorption_percent": 0.0}, "ground_state": {"method": "r²SCAN", "program": "dft", "energy_above_hull_meV_per_atom": 63, "magnetic_order": "none"}, "notes_on_the_results": {"notes": ["Every transition is moved up by 0.52 eV, which makes the least direct gap 4.18 eV, as in HSE06. That is also its band gap.", "The transition across r²SCAN's least direct gap, at Γ, is forbidden or nearly so: its Kane energy 2|p|²/m is under 0.01 eV. The first transition at that point whose mean Kane energy is 1 eV or more lies 1.13 eV higher.", "Direct absorption that is under 1 per μm, but can still matter in a thick piece, begins at the least direct gap of 4.18 eV.", "Some polarisation reaches 1 per μm at 5.30 eV, and at 5.39 eV all of them do, a spread of 0.09 eV. By axis, it is first reached at 5.39 eV across c and 5.30 eV along c.", "Up to 11 eV, the mean ε₂, smoothed, has a peak of 12 at 7.4 eV.", "The onsets share the error of HSE06's gap. In our tests on crystals other than halides to which it gave 4 to 6 eV, HSE06 missed 14 measured band gaps by 0.4 eV on average, nearly always too narrow, and 28 edges of absorption by as much, either way."]}, "run_times": {"this_property": ["HSE06 single point (8 atoms, 32 k-points): 7 s on 16 vCPUs (AMD EPYC).", "r²SCAN single point with independent-particle optics, 2 runs (8 atoms, 147 k-points): 7 s (1 k-point for the optics, 17 empty bands) and 29 s (30 empty bands) on 4 vCPUs (AMD EPYC).", "Together these used 4.3 vCPU-minutes."]}}